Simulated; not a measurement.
{"formula": "Sb2F13", "space_group": "P-1", "property": "surface energy and work function", "of": {"face": "(1 3 2)", "terminations": ["F (out of Sb2F9), with half a plane of F at 0.10 Å, Sb2F8 (out of Sb2F9) at 1.93 Å, half a plane of F at 2.22 Å and 2 F at 3.74 Å beneath it as cut", "half a plane of F, with F (out of Sb2F9) at 0.48 Å, 2 F at 0.57 Å, half a plane of F at 2.12 Å, Sb2F8 (out of Sb2F9) at 2.42 Å and 2 F at 2.69 Å beneath it as cut"]}, "method": {"name": "r²SCAN+rVV10 on a slab", "program": "dft", "known_error": "In our r²SCAN tests on four faces of Fe and Ni, work functions were 0.25 to 1.0 eV too low, and Fe's mean surface energy matched measurement; other magnets' are untested."}, "notes": ["The slab was started in the crystal's magnetic order, and no other was tried at the face.", "The surface stress is rough: in our test on one face of a metal, it went from 0.8 to 1.9 N/m with the mesh and the thickness.", "Layers, chains or molecules can stay where the learned potential left them, with forces under the limit, so the outer atoms' moves are unsure.", "The cut isn't flat, but goes round some atoms.", "The cut breaks no bond between nearest neighbours.", "The slab's two sides differ, so its energy and stress are their means, and any pair of numbers is in the order of the terminations.", "The slab is bare and stoichiometric. A learned potential (PET-OMat) chose its cut and starting positions, from which r²SCAN+rVV10 relaxed it, with its middle held. A reconstruction may have been missed, and no other thickness was tried.", "The values leave out spin–orbit coupling.", "The remaining notes are on the crystal's structure and ground state.", "The crystal's molecules are separate and have unpaired electrons, so the run could miss a gap that needs those to stay on their own molecules, or the molecules to distort or pair up.", "Without a U, r²SCAN+rVV10 can turn an insulating oxide or halide with moments into a metal.", "r²SCAN+rVV10 can give a metal moments that are too large, or that the real one lacks, and can choose the wrong order."], "caution": "Some of these results are doubtful; see the notes after them.", "values": {"mean_surface_energy_J_per_m2": 0.14, "work_function_eV": [10.93, 10.35], "mean_tensile_surface_stress_averaged_over_directions_N_per_m": 0.0, "outer_atoms_move_out_from_slab_middle_A": [{"F": 0.05}, {"F": 0.5}]}, "structure": {"cell": {"a": 4.911, "b": 6.611, "c": 7.251, "alpha": 69.18, "beta": 83.11, "gamma": 69.82}, "sites": [["Sb", "2i", 0.1529, 0.1239, 0.7233], ["F", "1a", 0, 0, 0], ["F", "2i", 0.1171, 0.8658, 0.6901], ["F", "2i", 0.2387, 0.7107, 0.3475], ["F", "2i", 0.1566, 0.3646, 0.8033], ["F", "2i", 0.298, 0.2365, 0.4723], ["F", "2i", 0.4172, 0.5189, 0.0797], ["F", "2i", 0.5193, 0.9443, 0.84]], "relaxed_in": "r²SCAN+rVV10", "starting_structure": "a calculated one from the Materials Project", "slab": {"atoms": 75, "thickness_A": 10.6, "surface_cell": {"a": 8.51, "b": 11.49, "gamma": 93.2}}}, "ground_state": {"method": "r²SCAN+rVV10", "program": "dft", "energy_above_hull_meV_per_atom": 50, "magnetic_order": "ferromagnetic", "kind_of_order_is_decided_in_this_method": false}, "notes_on_the_results": {"notes": ["The work function lies outside the usual range, so it may be wrong.", "Relaxing moves F atoms by up to 1.2 Å, so the values are of a face that has rearranged, and may no longer end as it was cut.", "The remaining notes are on the crystal's structure and ground state.", "The crystal's relaxation moved far from the starting structure."]}, "run_times": {"this_property": ["The learned potential PET-OMat, first guess at the structure, which DFT may not use (15 atoms): 10 s on 4 vCPUs (AMD EPYC).", "The learned potential PET-OMat, screening and relaxations of candidate slabs, 4 runs: from 1.8 min (at most 96 atoms, 1 face) to 15 min (at most 96 atoms, 15 faces) on 16 vCPUs (AMD EPYC), summing to 27 min.", "r²SCAN+rVV10 relaxation in a fixed cell, 4 runs (spin-polarised, cell with vacuum): from 18 min (30 atoms, 48 k-points, 9 steps) to 4.8 h (60 atoms, 24 k-points, 26 steps) on 16 vCPUs, summing to 9.3 h.", "r²SCAN+rVV10 relaxation in a fixed cell (75 atoms, 20 k-points, spin-polarised, cell with vacuum, 16 steps): 5.1 h on 32 vCPUs (AMD EPYC).", "r²SCAN+rVV10 single point, 7 runs (spin-polarised): from 3.2 min (15 atoms, 1,045 k-points) to 74 min (60 atoms, 55 k-points, cell with vacuum) on 16 vCPUs, summing to 2.4 h.", "r²SCAN+rVV10 single point (75 atoms, 35 k-points, spin-polarised, cell with vacuum): 21 min on 32 vCPUs (AMD EPYC).", "r²SCAN+rVV10 relaxation in a fixed cell, with its SCF unconverged (75 atoms, 20 k-points, spin-polarised, cell with vacuum): 1.9 h on 16 vCPUs (AMD EPYC).", "Together these used 398 vCPU-hours.", "These runs were for 5 cuts of its faces together."]}}